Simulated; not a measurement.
{"formula": "Pr4O4(PO4)Cl", "space_group": "Pmn2_1", "property": "Bader charges", "method": {"name": "r²SCAN, with Bader's analysis of the density", "program": "our DFT code", "known_error": "In our tests on ten compounds of lanthanides with 4f in the core, our DFT code's charge on the lanthanide was 0.03 to 0.08 e higher than VASP's, and no other element's differed by more."}, "notes": ["Sites are numbered by element in the order of the structure's list, and are given only where an element's atoms differ by 0.05 e or more.", "A Bader charge is not an oxidation state: in a salt it's usually smaller, and in an alloy it also counts how the atoms share the space.", "Our own script averages the atoms' charges, and gives any maximum of the density on a bond between two like atoms of a non-metal or metalloid to those atoms.", "The remaining notes are on the crystal's structure and ground state.", "Pr is calculated as trivalent, with its 4f electrons held in the core, so their moment and levels are left out. Its PAW file is pslibrary's, regenerated with an added f projector that was set by agreement with VASP.", "Pr's filled 4f level can really lie above the anions' bands, and narrow the gap greatly.", "The gap in r²SCAN is usually too narrow, unless a real 4f level lies inside it."], "caution": "The crystal's structure or ground state is in some doubt; see the notes after the results.", "structure": {"cell": {"a": 13.161, "b": 5.824, "c": 5.885}, "sites": [["Pr", "4b", 0.1599, 0.0116, 0], ["Pr", "4b", 0.1668, 0.4927, 0.4717], ["P", "2a", 0, 0.5271, 0.9393], ["O", "2a", 0, 0.4392, 0.69], ["O", "2a", 0, 0.7919, 0.9326], ["O", "4b", 0.0944, 0.4359, 0.064], ["O", "4b", 0.2335, 0.7548, 0.7406], ["O", "4b", 0.2531, 0.7589, 0.2329], ["Cl", "2a", 0, -0.0221, 0.4057]], "relaxed_in": "r²SCAN", "starting_structure": "a calculated one from the Materials Project"}, "values": {"mean_charges_e": {"Pr": 2.22, "P": 3.86, "O": -1.49, "Cl": -0.82}, "charges_of_unlike_sites_e": {"O1": -1.59, "O2": -1.58, "O3": -1.59, "O4": -1.39, "O5": -1.39}, "mean_basin_volumes_Å3": {"Pr": 18.2, "P": 2.8, "O": 14.7, "Cl": 32.2}}, "ground_state": {"method": "r²SCAN", "program": "our DFT code", "energy_above_hull_meV_per_atom": 2, "magnetic_order_without_4f_moments": "none"}, "notes_on_the_results": {"notes": ["The remaining notes are on the crystal's structure and ground state.", "The crystal's relaxation moved far from the starting structure."]}, "run_times": {"this_property": ["Our DFT code, r²SCAN single point with Bader charges (28 atoms, 100 k-points): 32 s on 16 vCPUs (AMD EPYC)."]}}